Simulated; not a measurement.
{"formula": "Mg10Ag3Au3", "space_group": "P-62m", "property": "Mössbauer parameters", "of": {"nucleus": "197Au"}, "method": {"name": "r²SCAN", "program": "dft", "known_error": "Those of linear gold(I) were 11 to 38% too small, and those of square-planar gold(III) up to 1.9 mm/s off, most of all where the measured one is near zero."}, "notes": ["Spin–orbit coupling is left out, which can move the gradients at and beside Au. In our tests it moved some heavy elements' by next to nothing, and Bi's in Bi₂Se₃ by over half.", "The line was fitted to shifts from −1.47 to +2.45 mm/s, so one outside that range may be further off."], "values": {"sites": {"Au": {"isomer_shift_mm_per_s": null, "quadrupole_splitting_mm_per_s": -0.64, "Vzz_1e21_V_per_m2": -6.01, "asymmetry": 0.22, "Vzz_axis": "at right angles to c (towards a neighbouring Mg)"}}}, "structure": {"cell": {"a": 8.008, "c": 5.576}, "sites": [["Mg", "3f", 0.2479, 0, 0], ["Mg", "3g", 0.7471, 0, 0.5], ["Mg", "4h", "1/3", "2/3", 0.2534], ["Ag", "3f", 0.6035, 0, 0], ["Au", "3g", 0.391, 0, 0.5]], "relaxed_in": "r²SCAN", "starting_structure": "a calculated one from the Alexandria database"}, "ground_state": {"method": "r²SCAN", "program": "dft", "energy_above_hull_meV_per_atom": 44, "magnetic_order": "none"}, "notes_on_the_results": {"notes": ["The parameters are for atoms at rest. Velocities are for the γ ray of 77.3 keV. The splitting has the sign of eQVzz, for the ground level's tabulated quadrupole moment Q of +547 mb (Stone, IAEA, INDC(NDS)-0833, 2021).", "At Au the isomer shift comes out as +5.39 mm/s.", "At Au, a coarser mesh of k-points changes the quadrupole splitting by 0.04 mm/s.", "By Löwdin's projections in the DFT code, Au's d orbitals hold 9.84 electrons, and dxy + dx²−y² − (dxz + dyz)/2 − dz² is 0.00, with z along the axis of Vzz. These counts move charge from anions to cations, so they compare only between sites with like neighbours, and to about 0.03 electron. A positive imbalance makes Vzz more positive, but uneven p orbitals, which aren't counted, often outweigh it.", "The isomer shift is against a source in Pt, from the density at the nucleus by a straight line that is fitted to the measured shifts of 12 sites. It misses those by nearly a fifth of their range, so the shift isn't given as a value."]}, "run_times": {"this_property": ["r²SCAN single point with electric field gradients (16 atoms, 768 k-points): 78 s on 4 vCPUs (Intel Xeon).", "r²SCAN single point with electric field gradients on a coarser k-mesh as a check (16 atoms, 324 k-points): 91 s on 4 vCPUs (Intel Xeon).", "r²SCAN single point (16 atoms, 324 k-points): 2.0 min on 4 vCPUs (Intel Xeon).", "Together these used 19 vCPU-minutes."]}}